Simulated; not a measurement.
{"formula": "ZrTaFeRu", "space_group": "P4mm", "property": "orbital make-up of the electronic states", "method": {"name": "r²SCAN, with Löwdin's projections of the states", "program": "our DFT code", "known_error": "In our tests on 61 crystals, our DFT code and VASP agreed within 0.05 eV on a centre and 1 point on a share nine times in ten, but another choice of orbitals often changes a share by 10 to 60% of itself, and typically moves a centre by 0.1 eV, or by 0.3 for an early metal's d and 0.7 for a metal's p."}, "notes": ["Our DFT code projects the states on free atoms' orbitals, made orthogonal by Löwdin's method, and our own script averages over energy, so counts and shares are approximate.", "A shell's centre is the mean energy of the middle 80% of its filled states, over all its element's atoms, and its marks are the means around their 10% and 90% points. Its count includes its share of the bonds, so a formally empty shell has one too.", "Energies are from the Fermi level, and states are counted down to −12 eV, or −17 for Zr 4d and Ta 5d. A shell may have gaps between its marks, so its centre is a mean and needn't be a level. Weight in a distant band can pull a mark far out, and the centre too.", "Densities of states are of both spins, and are converged to about 5%, except beside narrow peaks and in dips. Those at the Fermi level are averaged over about 0.1 eV, so beside a steep edge they take in its tail.", "The rest of the states lies in shells that aren't named, such as most elements' outer s, or in no orbital, as between the atoms. Most metals' empty p shells aren't projected on, so their neighbours' counts and shares take in part of that weight.", "These states are calculated without spin–orbit coupling, which would split Ta 5d.", "The remaining notes are on the crystal's structure and ground state.", "r²SCAN puts the magnetic metals Cr, Fe and Co too low in energy beside many of their compounds, so one that has been made can seem unstable, most of all where that element is among its competing phases.", "r²SCAN can give a metal moments that are too large, or that the real one lacks, and can choose the wrong order."], "structure": {"cell": {"a": 3.149, "c": 6.43}, "sites": [["Zr", "1a", 0, 0, 0], ["Ta", "1a", 0, 0, 0.4854], ["Fe", "1b", 0.5, 0.5, 0.2618], ["Ru", "1b", 0.5, 0.5, 0.7294]], "relaxed_in": "r²SCAN", "starting_structure": "a calculated one from the Alexandria database"}, "values": {"filled_shells": {"Zr 4d": {"electrons_per_atom": 3.1, "centre_eV": -2.52, "lower_mark_eV": -4.5, "upper_mark_eV": -0.7}, "Ta 5d": {"electrons_per_atom": 3.9, "centre_eV": -3.03, "lower_mark_eV": -4.8, "upper_mark_eV": -1.0}, "Fe 3d": {"electrons_per_atom": 6.8, "centre_eV": -2.0, "lower_mark_eV": -3.7, "upper_mark_eV": -0.7}, "Ru 4d": {"electrons_per_atom": 7.3, "centre_eV": -3.04, "lower_mark_eV": -4.6, "upper_mark_eV": -1.4}}, "states_at_the_fermi_level_per_eV_per_atom": 0.47, "mean_states_per_eV_per_atom_in_ranges_from_the_fermi_level": {"−1.5 to 0 eV": 0.81, "−0.3 to 0 eV": 0.52, "0 to 0.3 eV": 0.52, "0 to 1.5 eV": 0.87}, "shares_at_the_fermi_level_percent": {"Ta 5d": 25, "Fe 3d": 23, "Zr 4d": 23, "Ru 4d": 13, "the rest": 15}, "states_at_the_fermi_level_per_eV_per_atom_of_its_element": {"Zr 4d": 0.44, "Ta 5d": 0.47, "Fe 3d": 0.44, "Ru 4d": 0.24}}, "ground_state": {"method": "r²SCAN", "program": "our DFT code", "energy_above_hull_meV_per_atom": 87, "magnetic_order": "ferromagnetic"}, "notes_on_the_results": {"notes": ["Within 1.5 eV of the Fermi level the density of states, per eV and atom and averaged over about 0.1 eV, is highest (1.26) at the lower end of that range. Within 1.5 eV of the Fermi level it is lowest (0.46) at −0.05 eV."]}, "run_times": {"this_property": ["Our DFT code, r²SCAN single point with density of states (4 atoms, 726 k-points, 4,410-point k-mesh for the density of states, spin-polarised): 2.5 min on 4 vCPUs (Intel Xeon)."]}}